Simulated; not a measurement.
{"material": "amorphous SiO₂/largely crystalline HfO₂ with an oxide layer of 50% Ag and 50% Y, at 10.9×10¹⁴ cations/cm²", "family": "thinner and thicker dipole layers between amorphous silica and largely crystalline hafnia", "design": {"dopant": "Ag", "codopant": "Y", "share": 50, "cations": 12}, "added_cations_1e14_per_cm2": {"Ag": 5.44, "Y": 5.44}, "method": "Learned potentials made this structure. NEP89 quenched the two films, and PET-MAD relaxed them, and then, with every mass set to 25 u, melted the middle of the stack at 5000 K, held it at 3200 K for 4.5 ps, cooled it to 1400 K in 9 ps and then to 100 K, and relaxed it. r²SCAN at 500 eV (PAW, Γ point, dipole correction) then relaxed it for up to 12 steps, towards 0.12 eV/Å. Atoms tagged 0 stayed where the potentials put them, and those tagged 2 moved as one body. The undoped stacks' and crystalline oxides' values were calculated beforehand in the DFT code, with the same PAW files. A threshold shift is the vacuum step of a blank, which is the same stack with a layer of HfO₂, less this stack's. The blank's layer has as many cations as this one. What HSE06 adds to the blank is taken from a blank with eight. No cell was tested for whether bonds still join the silica to the hafnia.", "check_against_measurements": "At this dose the method failed its check. With La, Al and Y, mean shifts from the blank were 0.37 V off, where predicting no shift gives 0.29, though the three came out in the measured order. From the stack with no layer, which wasn't the check's zero, they were 0.20 V off. The measured values were interpolated or scaled from other doses, and the other elements and quantities are unchecked at this one. No measured shift was compared for Ag. Measured with Y alone, in other stacks: −0.14 V for 0.1 nm of its oxide, and −0.22 V for 0.7 nm (Zheng et al., IEEE Transactions on Electron Devices, 2022).", "limits": "There is no silicon channel, gate metal or fixed charge, and the layer was put at the interface by hand. The potentials have no explicit long-range electrostatics. PET-MAD's energies favour large dipoles more than r²SCAN's do, so it probably exaggerates differences between layers. The slab's free faces can set its gap. The melt's height is fixed by an assumed volume for each oxide, which the added thickness mostly repeats.", "note": "This is one small glass. Its step scatters from glass to glass by 0.6 to 1.2 V, depending on the layer, so only the mean of many is a prediction. A state's shares are as the DFT code divides it among the atoms, and another division would give other shares.", "zero_of_the_shifts": "The blank only adds HfO₂ to HfO₂, which should shift nothing, yet its vacuum step lies 0.41 ± 0.05 V from that of the stack with no layer, for an unknown cause. So the zero of these shifts is unsure by about that much, and those from the blank were mostly more negative than the measured ones.", "threshold_shift_of_all_cells_V": {"mean": -1.019, "standard_error": 0.088, "cells": 117, "mean_from_the_stack_with_no_layer": -0.579}, "r2SCAN": {"vacuum_step_hafnia_less_silica_eV": -2.81, "slab_gap_eV": 1.7, "highest_filled_state_shares": {"O": 0.93, "Si": 0.03, "Hf": 0.0, "Ag": 0.01, "Y": 0.03}, "lowest_empty_state_shares": {"O": 0.31, "Si": 0.01, "Hf": 0.03, "Ag": 0.62, "Y": 0.03}, "threshold_shift_V": 0.488, "largest_force_left_eV_per_angstrom": 0.115, "dopants": {"Ag": {"effective_coordination_number": 2.4, "oxygen_bond_angstrom": 2.204, "share_of_its_oxygens_on_Si": 0.54, "share_of_its_oxygens_on_Hf": 0.54}, "Y": {"effective_coordination_number": 5.51, "oxygen_bond_angstrom": 2.252, "share_of_its_oxygens_on_Si": 0.53, "share_of_its_oxygens_on_Hf": 0.62}}, "Si_O_Si_bridges": 38, "oxygens_on_one_Si": 20, "O_O_bonds": 0}, "structure_from_the_learned_potentials": {"cell_angstrom": [10.5, 10.5, 30.0], "elements": "O O O O O Si Si O Si Si Si Si O O O O O O Si O O O Si O Si Si O Si Si O O O O O O Si O O O O Si O O O O Si Si Si O O O Si Si Si O O O O O O O Si O O O Si O O Si Si O O Hf Hf O Hf Hf O Hf O O O O O Hf O O O O Hf O O Hf Hf Hf Hf Hf O Hf O O Hf Hf O O O O O O O O Hf O O Hf O Hf O O O O O Hf O O Hf O O O O O Hf O O O O Hf O Hf O O O Hf O O O Ag Ag Y Y O O O Y Ag Y Ag O O O Ag Y O Y O O Ag O", "tags": "111000101010110100111100010011000101110011101011010100111101110001110000212121122211121111122121111122212111222222222221211111122122211121121222111111111111111111111111", "positions_angstrom": [[7.4, 0.358, 9.995], [0.906, 7.906, 9.28], [9.769, 9.854, 10.362], [3.056, 2.138, 5.25], [9.836, 2.84, 7.543], [6.588, 8.017, 8.5], [6.325, 0.4, 11.228], [6.633, 6.939, 7.296], [2.504, 8.272, 9.292], [5.746, 5.693, 6.808], [6.508, 5.623, 13.538], [9.728, 3.36, 5.989], [4.748, 0.683, 10.94], [1.103, 10.277, 16.787], [7.892, 8.933, 8.345], [2.277, 7.79, 16.801], [4.562, 0.267, 6.418], [6.863, 2.815, 7.483], [7.884, 7.059, 11.211], [2.788, 2.325, 12.471], [6.416, 3.964, 13.325], [6.786, 7.54, 10.063], [1.737, 2.535, 6.084], [1.404, 1.349, 7.16], [3.181, 6.99, 6.663], [0.256, 6.524, 9.804], [0.522, 5.616, 8.492], [4.098, 9.515, 7.284], [0.7, 0.1, 10.722], [2.803, 7.082, 13.047], [2.936, 9.624, 8.436], [5.341, 8.984, 8.174], [10.031, 4.957, 6.114], [3.155, 10.36, 13.513], [1.696, 6.51, 6.262], [2.103, 1.078, 13.204], [3.297, 7.557, 10.616], [8.819, 10.054, 17.217], [3.284, 7.019, 8.298], [5.412, 4.876, 8.169], [3.629, 7.998, 17.688], [0.639, 1.443, 9.688], [6.889, 6.034, 12.0], [1.871, 3.975, 6.853], [7.646, 8.869, 14.857], [6.883, 3.196, 5.888], [7.512, 2.724, 13.139], [0.707, 1.107, 15.903], [3.531, 8.483, 6.162], [6.712, 1.77, 12.101], [0.426, 2.668, 5.128], [2.75, 6.319, 11.616], [5.512, 3.273, 8.283], [0.095, 1.511, 8.116], [9.208, 6.57, 10.332], [3.557, 4.952, 11.55], [1.186, 5.974, 11.06], [8.939, 3.183, 12.672], [6.562, 4.777, 5.759], [5.14, 5.978, 14.264], [6.228, 9.568, 12.127], [8.614, 10.116, 9.196], [9.449, 0.382, 8.018], [4.343, 6.039, 6.083], [8.344, 2.953, 5.281], [8.583, 7.694, 14.142], [5.55, 2.958, 9.813], [8.601, 7.857, 12.5], [0.892, 5.282, 6.954], [4.426, 1.811, 6.041], [4.299, 2.592, 7.464], [5.72, 2.302, 5.193], [7.315, 1.764, 24.442], [0.406, 2.976, 20.636], [2.062, 0.621, 24.861], [0.26, 8.079, 20.777], [3.814, 1.771, 24.441], [5.48, 9.39, 21.223], [7.298, 3.002, 20.654], [2.059, 5.875, 24.869], [0.312, 3.024, 22.862], [9.062, 8.314, 24.81], [5.441, 6.927, 21.053], [3.566, 9.267, 18.749], [0.645, 4.418, 16.72], [5.567, 0.621, 24.864], [8.029, 1.701, 19.392], [9.12, 4.671, 16.987], [9.803, 0.901, 15.15], [3.914, 2.916, 20.758], [0.026, 1.119, 19.957], [0.309, 5.55, 23.054], [3.81, 7.025, 24.439], [8.947, 10.494, 19.238], [9.062, 9.682, 23.332], [5.582, 5.552, 19.643], [7.135, 8.187, 20.722], [5.624, 4.252, 21.268], [8.914, 5.838, 18.601], [6.933, 6.924, 18.949], [9.06, 5.873, 24.872], [0.311, 1.767, 24.442], [5.563, 9.686, 23.336], [2.433, 2.023, 19.819], [5.562, 5.877, 24.868], [2.11, 9.559, 21.124], [8.794, 7.428, 17.365], [1.982, 7.056, 20.682], [7.314, 0.299, 23.044], [5.561, 3.063, 24.816], [9.063, 3.059, 24.824], [2.061, 9.688, 23.332], [2.059, 8.316, 24.805], [0.311, 8.276, 22.852], [7.312, 7.022, 24.441], [0.311, 0.303, 23.046], [9.062, 4.432, 23.349], [7.321, 3.022, 22.863], [5.558, 8.317, 24.811], [6.199, 0.111, 16.526], [3.813, 8.277, 22.853], [7.172, 9.466, 19.203], [0.109, 8.229, 16.901], [2.068, 4.151, 21.22], [1.152, 5.181, 14.969], [7.985, 0.24, 15.479], [0.174, 9.039, 18.977], [7.317, 8.271, 22.854], [3.811, 5.549, 23.056], [9.206, 6.878, 20.418], [3.815, 0.303, 23.048], [5.562, 4.437, 23.346], [2.064, 3.062, 24.816], [4.09, 4.239, 19.246], [9.11, 3.783, 21.232], [0.779, 2.384, 16.913], [0.31, 7.024, 24.438], [5.506, 1.84, 20.337], [3.771, 8.281, 20.73], [9.061, 0.616, 24.862], [8.994, 9.434, 21.13], [7.314, 5.549, 23.055], [2.059, 4.435, 23.345], [3.814, 3.024, 22.859], [2.609, 4.828, 17.082], [7.314, 1.934, 14.576], [7.904, 3.377, 16.006], [4.539, 0.077, 15.166], [2.151, 5.418, 19.242], [3.125, 6.288, 15.066], [1.731, 1.531, 14.722], [0.268, 4.21, 19.094], [0.436, 6.382, 17.9], [1.796, 0.166, 19.005], [1.133, 3.553, 11.434], [4.663, 3.059, 11.651], [10.218, 4.315, 13.779], [4.82, 7.843, 16.637], [7.796, 6.247, 14.408], [0.8, 0.66, 12.272], [5.653, 0.997, 18.384], [4.035, 9.294, 11.872], [2.014, 9.648, 10.647], [6.887, 8.447, 17.228], [9.992, 7.875, 14.97], [7.294, 4.472, 19.259], [3.579, 2.764, 17.368], [3.951, 6.887, 18.915]]}, "structure_after_r2SCAN": {"cell_angstrom": [10.5, 10.5, 30.0], "elements": "O O O O O Si Si O Si Si Si Si O O O O O O Si O O O Si O Si Si O Si Si O O O O O O Si O O O O Si O O O O Si Si Si O O O Si Si Si O O O O O O O Si O O O Si O O Si Si O O Hf Hf O Hf Hf O Hf O O O O O Hf O O O O Hf O O Hf Hf Hf Hf Hf O Hf O O Hf Hf O O O O O O O O Hf O O Hf O Hf O O O O O Hf O O Hf O O O O O Hf O O O O Hf O Hf O O O Hf O O O Ag Ag Y Y O O O Y Ag Y Ag O O O Ag Y O Y O O Ag O", "tags": "111000101010110100111100010011000101110011101011010100111101110001110000212121122211121111122121111122212111222222222221211111122122211121121222111111111111111111111111", "positions_angstrom": [[7.318, 0.385, 9.906], [0.859, 7.931, 9.22], [9.684, 9.883, 10.368], [3.056, 2.138, 5.25], [9.836, 2.84, 7.543], [6.588, 8.017, 8.5], [6.186, 0.388, 11.08], [6.633, 6.939, 7.296], [2.468, 8.26, 9.237], [5.746, 5.693, 6.808], [6.428, 5.524, 13.394], [9.728, 3.36, 5.989], [4.608, 0.648, 10.779], [0.956, 10.155, 16.543], [7.892, 8.933, 8.345], [2.111, 7.651, 16.553], [4.562, 0.267, 6.418], [6.863, 2.815, 7.483], [7.822, 6.951, 11.099], [2.635, 2.382, 12.373], [6.317, 3.876, 13.251], [6.714, 7.515, 10.041], [1.737, 2.535, 6.084], [1.404, 1.349, 7.16], [3.181, 6.99, 6.663], [0.203, 6.552, 9.752], [0.522, 5.616, 8.492], [4.098, 9.515, 7.284], [0.619, 0.102, 10.716], [2.681, 7.119, 12.988], [2.936, 9.624, 8.436], [5.341, 8.984, 8.174], [10.031, 4.957, 6.114], [3.07, 10.439, 13.424], [1.696, 6.51, 6.262], [1.989, 1.131, 13.119], [3.221, 7.563, 10.584], [8.679, 9.935, 16.96], [3.284, 7.019, 8.298], [5.412, 4.876, 8.169], [3.458, 7.883, 17.425], [0.608, 1.467, 9.698], [6.87, 5.868, 11.858], [1.871, 3.975, 6.853], [7.51, 8.713, 14.668], [6.883, 3.196, 5.888], [7.382, 2.636, 12.976], [0.538, 1.013, 15.72], [3.531, 8.483, 6.162], [6.512, 1.74, 11.975], [0.426, 2.668, 5.128], [2.65, 6.338, 11.569], [5.512, 3.273, 8.283], [0.095, 1.511, 8.116], [9.137, 6.522, 10.201], [3.459, 4.972, 11.525], [1.095, 6.011, 11.03], [8.803, 3.035, 12.458], [6.562, 4.777, 5.759], [5.055, 5.912, 14.087], [6.117, 9.579, 12.019], [8.569, 10.142, 9.172], [9.449, 0.382, 8.018], [4.343, 6.039, 6.083], [8.344, 2.953, 5.281], [8.48, 7.561, 13.982], [5.55, 2.964, 9.81], [8.506, 7.764, 12.364], [0.892, 5.282, 6.954], [4.426, 1.811, 6.041], [4.299, 2.592, 7.464], [5.72, 2.302, 5.193], [7.1, 1.587, 24.132], [0.207, 2.831, 20.333], [1.847, 0.444, 24.552], [0.069, 7.922, 20.482], [3.599, 1.594, 24.132], [5.273, 9.232, 20.914], [7.096, 2.864, 20.34], [1.844, 5.697, 24.56], [0.097, 2.847, 22.553], [8.847, 8.137, 24.501], [5.241, 6.761, 20.758], [3.374, 9.144, 18.482], [0.477, 4.284, 16.422], [5.352, 0.443, 24.555], [7.806, 1.538, 19.106], [8.964, 4.565, 16.704], [9.683, 0.774, 14.892], [3.702, 2.774, 20.446], [-0.188, 0.97, 19.69], [0.094, 5.372, 22.745], [3.595, 6.847, 24.13], [8.748, 10.345, 18.964], [8.848, 9.505, 23.023], [5.378, 5.401, 19.335], [6.931, 8.028, 20.407], [5.418, 4.103, 20.96], [8.732, 5.69, 18.326], [6.742, 6.768, 18.658], [8.845, 5.695, 24.562], [0.096, 1.59, 24.133], [5.348, 9.508, 23.027], [2.199, 1.893, 19.553], [5.347, 5.699, 24.559], [1.903, 9.404, 20.836], [8.65, 7.309, 17.136], [1.785, 6.908, 20.384], [7.1, 0.122, 22.734], [5.346, 2.886, 24.507], [8.848, 2.882, 24.515], [1.846, 9.511, 23.023], [1.844, 8.138, 24.495], [0.096, 8.098, 22.542], [7.098, 6.844, 24.132], [0.096, 0.125, 22.737], [8.847, 4.254, 23.04], [7.106, 2.845, 22.554], [5.343, 8.14, 24.501], [6.101, -0.006, 16.299], [3.598, 8.099, 22.543], [6.979, 9.311, 18.906], [-0.025, 8.098, 16.662], [1.867, 4.01, 20.922], [1.021, 5.05, 14.693], [7.875, 0.099, 15.217], [-0.007, 8.907, 18.708], [7.102, 8.094, 22.545], [3.596, 5.372, 22.746], [9.022, 6.72, 20.137], [3.6, 0.125, 22.739], [5.347, 4.26, 23.037], [1.849, 2.885, 24.507], [3.886, 4.088, 18.938], [8.895, 3.638, 20.93], [0.514, 2.249, 16.773], [0.095, 6.846, 24.129], [5.288, 1.694, 20.029], [3.57, 8.13, 20.429], [8.846, 0.438, 24.553], [8.787, 9.27, 20.842], [7.099, 5.371, 22.746], [1.844, 4.258, 23.036], [3.599, 2.847, 22.55], [2.438, 4.662, 16.815], [7.185, 1.799, 14.386], [7.884, 3.199, 15.746], [4.423, 0.15, 15.035], [1.95, 5.273, 18.945], [3.015, 6.138, 14.868], [1.62, 1.564, 14.643], [0.054, 4.082, 18.825], [0.274, 6.223, 17.62], [1.598, 0.041, 18.732], [1.066, 3.523, 11.057], [4.534, 3.054, 11.57], [10.17, 4.122, 13.474], [4.652, 7.745, 16.382], [7.705, 6.128, 14.279], [0.677, 0.66, 12.259], [5.468, 0.898, 18.089], [3.928, 9.31, 11.807], [1.928, 9.667, 10.632], [6.73, 8.297, 16.924], [9.895, 7.761, 14.759], [7.084, 4.313, 18.94], [3.44, 2.608, 16.975], [3.762, 6.751, 18.626]]}, "run_times": ["melt and quench of 2 cells with the learned potential PET-MAD, 64 runs (168 atoms): 2,908 to 5,626 s each on 4 vCPUs (AMD EPYC, Intel Xeon).", "r²SCAN relaxation, 120 runs (168 atoms): 112 to 866 s each on 16 vCPUs (AMD EPYC, Intel Xeon).", "HSE06 single point, 4 runs (168 atoms): 666 to 1,757 s each on 16 vCPUs (AMD EPYC, Intel Xeon)."]}